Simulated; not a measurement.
{"formula": "Sc2Te3", "space_group": "Fddd", "property": "a calculation that gave no result", "of": {"calculation": "a search for hops corrected by DFT", "settings": {"ion": "Te", "by": "interstitial", "charge": 0, "directions": 3}}, "method": {"name": "a search for hops corrected by DFT, for the crystal as relaxed in r²SCAN+rVV10", "program": "UPET 0.3.1, and the DFT code"}, "notes": ["The remaining notes are on the crystal's structure and ground state.", "With spin–orbit coupling a gap in r²SCAN+rVV10 is usually too narrow, so it needn't be nearer the real one than the gap without."], "caution": "The crystal's structure or ground state is in some doubt; see the notes after the results.", "structure": {"origin_choice": 2, "cell": {"a": 8.255, "b": 11.661, "c": 24.681}, "sites": [["Sc", "16g", 0.125, 0.125, 0.0428], ["Sc", "16g", 0.125, 0.125, 0.3746], ["Te", "16e", 0.378, 0.125, 0.125], ["Te", "32h", 0.1247, 0.3749, 0.5419]], "relaxed_in": "r²SCAN+rVV10", "starting_structure": "a measured one from the Crystallography Open Database"}, "ground_state": {"method": "r²SCAN+rVV10", "program": "dft", "energy_above_hull_meV_per_atom": 0, "magnetic_order": "none"}, "notes_on_the_results": {"notes": ["No barrier is given for interstitial Te in a neutral cell in all three directions, since one candidate hop's saddle wasn't reached or wasn't sought, and the learned potential's rough energy halfway along it leaves open that this hop gives a lower path. The search ran in the learned potential PET-MAD, in a supercell of 60 atoms that repeats every 11.7 Å, with the crystal's lattice held. The supercell is neutral, but its interstitial may pass charge to the crystal's bands, and a real one may be charged. As the potential relaxes it, without DFT, the interstitial can rest in several forms. Form A is a pair of Te atoms 2.73 Å apart that share one Te2 site. Form B, which is as low, is a pair of Te atoms 2.72 Å apart that share one Te1 site. Form C, which is 0.39 eV higher, is at (0.17, 0.11, 0.48), with 2 Sc at 2.80 to 3.05 Å and 2 Te at 2.68 to 2.96 Å. Form D, which is 0.48 eV higher, is a pair of Te atoms 2.68 Å apart that share one Te2 site. In r²SCAN+rVV10, with the potential's correction for the cell's size, form B is the lowest, and form A is 0.01 eV higher and form D is 0.57 eV higher. Energies are counted from the interstitial's lowest form, and the potential's values, with the same correction for the cell's size, are in brackets. Those values, all of the potential's other figures below and the lengths of the hops come from structures that the potential relaxed and DFT didn't. The interstitial's hops calculated in r²SCAN+rVV10 are one from form A to form C, in which 2 atoms move together, by 1.45 and 0.90 Å, with its saddle at 0.49 eV (0.47); one from form B to form A, in which 3 atoms move, but not in step, by 2.05, 1.45 and 1.45 Å, at 0.60 eV (0.57); one from form A to form C, in which 2 atoms move together, by 2.40 and 1.47 Å, at 0.61 eV (0.53); one from form A to form A, in which 3 atoms move, but not in step, by 1.98, 1.47 and 1.45 Å, at 0.61 eV (0.54); one from form C to form C, in which 2 atoms move together, by 3.14 and 1.78 Å, at 0.61 eV (0.54); one from form B to form D, in which 3 atoms move together, by 1.67, 1.45 and 0.97 Å, at 0.61 eV (0.54); one from form B to form D, in which 3 atoms move together, by 2.44, 1.45 and 0.97 Å, at 0.65 eV (0.61); one from form B to form A, in which 3 atoms move together, by 2.05, 1.47 and 1.45 Å, at 0.65 eV (0.62); one from form A to form D, in which 2 atoms move together, by 1.43 and 0.88 Å, at 0.65 eV (0.56); one from form A to form D, in which 3 atoms move, but not in step, by 2.98, 1.75 and 1.47 Å, at 0.65 eV (0.57); one from form B to form A, in which 3 atoms move, but not in step, by 2.45, 1.47 and 1.45 Å, at 0.65 eV (0.56). For the lowest interstitial, DFT's energy is that of a structure which the potential relaxed and DFT didn't. The potential's own energies, on structures that it relaxed and DFT didn't, give 0.56 eV. Taken as they stand, DFT's give a path in all three directions at 0.61 eV, which includes +0.07 eV for the cell's size, from structures that the potential relaxed and DFT didn't. That figure fails a check, so it may be far off, and doesn't count as a value. For such a defect a potential can be much farther from DFT than for a simple ion in a salt. In the supercell the potential has 0.54 eV for the saddle that limits its own easiest path, and on the same structures, with no atom moved, a second potential, PET-OMat, has 0.60 eV.", "The remaining notes are on the crystal's structure and ground state.", "In r²SCAN+rVV10, a gap as narrow as this crystal's is often half the real one, or less."]}, "run_times": {"this_calculation": ["The learned potential PET-MAD, relaxations and nudged elastic bands for an interstitial's hops, then single points of the smaller cell in PET-OMat (61 atoms, at least 14 paths, minima and saddles relaxed again with 241 atoms): 24 min on 16 vCPUs (AMD EPYC).", "The learned potential PET-MAD, finite-difference Hessian to precondition DFT's steps, 14 runs (61 atoms): 27 to 59 s each on 4 vCPUs, summing to 8.5 min.", "r²SCAN+rVV10 single point, 27 runs (61 atoms, 3 k-points, spin-polarised): 29 to 51 s each on 16 vCPUs (AMD EPYC), summing to 17 min.", "Together these used 12 vCPU-hours."]}}